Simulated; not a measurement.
{"formula": "Na2PtBr6", "space_group": "R-3", "property": "relaxed structure and formation energy", "method": {"name": "r²SCAN+rVV10", "program": "dft", "known_error": "On layered crystals in our tests, it missed measured formation enthalpies by 0.08 eV per atom and volumes by 1.9% on average. Its competing phases and elements may have used any of our builds. Put on one zero, their energies agreed within 0.13 meV per atom in nine of ten, but about one magnetic run in fifty ended in another state."}, "notes": ["The values with spin–orbit coupling rest on a further run, with no atom moved. All the others leave it out.", "The hull is built from a list of measured and predicted phases of these elements, in the same method. Most of those were relaxed by a learned potential and then loosely by DFT, which in a few left the potential's cell as it was.", "In our tests the cohesive energies of 22 transition metals missed by 0.4 eV per atom on average, and a compound carries its elements' errors in proportion.", "The formation energy is relative to bcc Na, fcc Pt and solid Br₂.", "In our tests on compounds of Rh, Ir, Pd, Pt or Au with oxygen or a halogen, the gap in r²SCAN+rVV10 was typically 30 to 50% narrower than HSE06's, which may itself be too wide."], "values": {"formation_energy_eV_per_atom": -1.004, "energy_above_hull_meV_per_atom": 6, "cohesive_energy_eV_per_atom": 2.92, "band_gap_eV": 1.91, "gap_is_direct": true, "least_direct_gap_eV": 1.91, "density_g_per_cm3": 4.84, "volume_Å3_per_atom": 27.47, "magnetic_order": "none", "formation_energy_with_spin_orbit_eV_per_atom": -1.001, "band_gap_with_spin_orbit_eV": 1.83, "least_direct_gap_with_spin_orbit_eV": 1.83, "dimensions_of_bonding": 2, "is_polar": false, "nearest_neighbours_Å": {"Pt–Br": 2.49, "Na–Br": 2.93}, "neighbours": {"Na": "6 Br (3 at 2.93 and 3 at 2.99 Å) [NaBr₆ octahedron, angles 74 to 109°]", "Pt": "6 Br at 2.49 Å [PtBr₆ octahedron]", "Br": "1 Pt at 2.49 Å and 2 Na at 2.93 and 2.99 Å"}, "lowest_mixture_of_other_formulas": [{"formula": "PtBr4", "space_group": "Pbca", "share_of_atoms": 0.556, "formation_energy_eV_per_atom": -0.318, "structure_is_by_analogy": true}, {"formula": "NaBr", "space_group": "Fm-3m", "share_of_atoms": 0.444, "formation_energy_eV_per_atom": -1.8, "structure_is_from": "the Materials Project"}], "energy_above_that_mixture_meV_per_atom": -28}, "measured": ["Measured on Na2PtBr6 (phase not stated): formation enthalpy -221.8 kcal/mol (298 K)."], "structure": {"cell": {"a": 7.016, "c": 17.403}, "sites": [["Na", "6c", 0, 0, 0.3078], ["Pt", "3a", 0, 0, 0], ["Br", "18f", 0.0451, 0.3084, 0.0834]], "relaxed_in": "r²SCAN+rVV10", "before_relaxation": {"source": "a calculated one, made by putting other elements into a structure from the Materials Project or the Crystallography Open Database and relaxing it with the learned potential PET-OMat", "space_group": "R-3", "cell": {"a": 7.183, "c": 20.248}, "sites": [["Na", "6c", 0, 0, 0.3285], ["Pt", "3a", 0, 0, 0], ["Br", "18f", 0.01, 0.2873, 0.073]]}}, "notes_on_the_results": {"notes": ["DFT reaches this structure both by itself and after a learned potential has taken the relaxation's first steps. No distortion of lower symmetry was looked for, except any that an order of spins or orbitals brings, so the crystal may be unstable against one.", "Through its 6 Br, Na shares edges with 3 Na and 3 Pt. Through its 6 Br, Pt shares edges with 6 Na.", "The strongest bonds, judged by their lengths, form layers, and the shortest contact between those is Br–Br at 3.71 Å.", "The crystal lies 6 meV per atom above another structure of this formula, one built by analogy with a form of Na₂PtCl₆, in space group P2_1/c. That structure has a formation energy of −1.010 eV per atom and 26.6 Å³ per atom, and is listed with 18 atoms in its primitive cell. On its own mesh of k-points, that structure's gap is 1.8 eV in r²SCAN+rVV10.", "No moments survive from a start with parallel spins.", "The band gap is direct, at the zone-boundary point k = (0, 0.5, 1). Here k is in the reciprocal axes of the conventional cell."]}, "run_times": {"relaxation_and_ground_state": ["r²SCAN+rVV10 single point, 3 runs (9 atoms): from 4 s (3×3×3 k-mesh) to 10 s (50 k-points, spin-polarised) on 4 vCPUs (AMD EPYC), summing to 22 s.", "r²SCAN+rVV10 relaxation, 3 runs (9 atoms): from 6 s (3×3×3 k-mesh, 3 steps) to 13 s (50 k-points, 7 steps) on 4 vCPUs (AMD EPYC), summing to 31 s.", "r²SCAN+rVV10 relaxation (9 atoms, 162 k-points, 2 steps): 5 s on 16 vCPUs (AMD EPYC).", "r²SCAN+rVV10 single point with band energies, 2 runs (9 atoms, 50 k-points): 6 s (bands at 7 k-points) and 8 s (bands at 41 k-points) on 4 vCPUs (AMD EPYC).", "r²SCAN+rVV10+SOC single point with band energies (9 atoms, 3×3×3 k-mesh, bands at 7 k-points): 4 s on 16 vCPUs (AMD EPYC).", "Together these used 6.9 vCPU-minutes."]}}